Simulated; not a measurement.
{"formula": "Zr2Mo4In3C3", "space_group": "C2/c", "property": "electric field gradients and quadrupole couplings", "method": {"name": "r²SCAN", "program": "dft", "known_error": "In our tests on 74 crystals, 83 quadrupole couplings of various elements lay typically 10% from the measured ones, and within 25% four times in five, though small ones can be far off."}, "notes": ["The gradients are for atoms at rest. Vzz is the tensor's principal value of largest size. A coupling is the size of eQVzz/h, for the isotope's tabulated quadrupole moment Q (Stone, IAEA, INDC(NDS)-0833, 2021). A site's number counts its element's sites in the structure's order.", "Spin–orbit coupling is left out, which can move the gradients at and beside In. In our tests it moved some heavy elements' by next to nothing, and Bi's in Bi₂Se₃ by over half."], "caution": "Some of these results are doubtful; see the notes after them.", "values": {"sites": {"Zr": {"Vzz_1e21_V_per_m2": 1.83, "asymmetry": 0.83, "isotope": "91Zr", "quadrupole_coupling_size_MHz": 7.78, "highest_NQR_line_MHz": 2.12}, "Mo1": {"Vzz_1e21_V_per_m2": -2.34, "asymmetry": 0.22, "isotope": "95Mo", "quadrupole_coupling_size_MHz": 1.25, "highest_NQR_line_MHz": 0.371}, "Mo2": {"Vzz_1e21_V_per_m2": -2.84, "asymmetry": 0.26, "isotope": "95Mo", "quadrupole_coupling_size_MHz": 1.51, "highest_NQR_line_MHz": 0.447}, "In1": {"Vzz_1e21_V_per_m2": -20.3, "asymmetry": 0.41, "Vzz_axis": "at 89° to its shortest bond (to In)", "isotope": "115In", "quadrupole_coupling_size_MHz": 379, "highest_NQR_line_MHz": 62.2}, "In2": {"Vzz_1e21_V_per_m2": -19.7, "asymmetry": 0.33, "Vzz_axis": "at 90° to its shortest bond (to In)", "isotope": "115In", "quadrupole_coupling_size_MHz": 368, "highest_NQR_line_MHz": 60.7}, "C1": {"Vzz_1e21_V_per_m2": 0.58, "asymmetry": 0.57}, "C2": {"Vzz_1e21_V_per_m2": 0.4, "asymmetry": 0.75}}}, "structure": {"cell": {"a": 9.613, "b": 5.575, "c": 14.389, "beta": 103.17}, "sites": [["Zr", "8f", 0.0501, 0.0824, 0.9042], ["Mo", "8f", 0.1086, 0.4148, 0.0742], ["Mo", "8f", 0.2255, 0.4185, 0.4256], ["In", "4e", 0, 0.5263, 0.25], ["In", "8f", 0.1944, 0.1092, 0.2502], ["C", "4c", 0.25, 0.25, 0], ["C", "8f", 0.0839, 0.2504, 0.5001]], "relaxed_in": "r²SCAN", "starting_structure": "a calculated one from the Open Quantum Materials Database"}, "ground_state": {"method": "r²SCAN", "program": "dft", "energy_above_hull_meV_per_atom": 40, "magnetic_order": "none"}, "notes_on_the_results": {"notes": ["By Löwdin's projections, In1's p orbital along the axis of Vzz holds 0.98 electrons, and the two across it 0.66 each on average; In2's p orbital along the axis of Vzz holds 0.98 electrons, and the two across it 0.67 each on average. These counts move charge from anions to cations, so they compare only between sites with like neighbours, and to about 0.03 electron. In our tests such counts followed large changes of a gradient, but not always those of about 10%.", "At Zr, Mo1, Mo2, C1 and C2, a coarser mesh of k-points may change the gradient by up to a quarter, or by 0.04 × 10²¹ V/m² where it is small.", "Where the asymmetry is near 1, Vzz's sign and axis say little."]}, "run_times": {"this_property": ["r²SCAN single point with electric field gradients, 2 runs (24 atoms): 22 s (243 k-points) and 55 s (576 k-points) on 16 vCPUs (Intel Xeon).", "r²SCAN single point (24 atoms, 243 k-points): 39 s on 16 vCPUs (Intel Xeon).", "Together these used 31 vCPU-minutes."]}}